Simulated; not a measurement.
{"formula": "PdSi", "space_group": "P4/nmm", "property": "Bader charges", "method": {"name": "r²SCAN, with Bader's analysis of the density", "program": "our DFT code", "known_error": "In our tests on over 100 crystals, our DFT code's and VASP's mean charges of an element differed by 0.01 e in the median, and by about 0.3 e at most, in perchlorates, where our DFT code's match a calculation with all the electrons."}, "notes": ["A Bader charge is not an oxidation state: in a salt it's usually smaller, and in an alloy it also counts how the atoms share the space.", "Our own script averages the atoms' charges, and gives any maximum of the density on a bond between two like atoms of a non-metal or metalloid to those atoms.", "Electrons between the atoms, as in an electride, count as an atom's unless the density has a maximum there."], "values": {"mean_charges_e": {"Pd": -0.61, "Si": 0.61}, "mean_basin_volumes_Å3": {"Pd": 16.4, "Si": 12.0}}, "structure": {"origin_choice": 2, "cell": {"a": 3.376, "c": 4.985}, "sites": [["Pd", "2c", 0.25, 0.25, 0.1666], ["Si", "2c", 0.25, 0.25, 0.6577]], "relaxed_in": "r²SCAN", "starting_structure": "a calculated one from the Alexandria database"}, "ground_state": {"method": "r²SCAN", "program": "our DFT code", "energy_above_hull_meV_per_atom": 60, "magnetic_order": "none"}, "notes_on_the_results": {"notes": ["The remaining notes are on the crystal's structure and ground state.", "Another structure of this formula, a measured one (COD 1527349) in space group Pnma, lies 56 meV per atom below the crystal."]}, "run_times": {"this_property": ["Our DFT code, r²SCAN single point with Bader charges (4 atoms, 3,528 k-points): 14 s on 4 vCPUs (AMD EPYC)."]}}